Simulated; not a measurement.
{"property": "charge levels of a point defect", "host": "4H-SiC", "formula": "SiC", "space_group": "P6_3mc", "defect": "a vacancy of C", "symbol": "v_C", "method": "The defects' values and the gaps are calculated by DFT, and not measured. The main ones are the hybrid HSE06's, with r²SCAN's beside them where those were obtained. The program is the DFT code, a plane-wave PAW code, at 420 eV, with one mean-value k-point in each supercell. In every functional the cell is held at r²SCAN's lattice, and the host's sites and the distances between them are r²SCAN's. At each charge r²SCAN relaxed many starts in the small cell (sites, bonds made or broken, spins and random moves), and the best of those in the main cell. HSE06 then relaxed the best few at the charges that might be stable, with further starts where a carrier might settle on one atom. In the main cell the lowest states' energies add r²SCAN's change from that k-point to a 2×2×2 mesh. Charged cells have Kumagai and Oba's correction (Phys. Rev. B 89, 195205), by our own code, with the static permittivity. Band edges are the perfect crystal's in the same functional, a hybrid's from a coarse mesh plus r²SCAN's change to a fine one, and they aren't shifted to the measured gap. As a check of the size, r²SCAN's lowest structures were relaxed again in the large cell. There is no spin–orbit coupling, dispersion term or vibrational energy. Each run's spin is collinear and fixed. Open shells with no net spin were tried only on dangling bonds in a covalent crystal, or where some moments had turned over by themselves. Holes on separate anions were mostly tried only with parallel spins, so their net spin is undecided.", "known_error": "Against 60 measured levels of pairs, most of them in Si and none a deep one in an oxide, this method's HSE06 missed by 0.09 eV on average and by at most 0.42, so close levels or spins may be in the wrong order, and 14 of the 60 came out metastable or at or beyond a band's edge. Against 18 measured binding energies HSE06 missed by 0.21 eV on average and by at most 0.74, nearly always binding too strongly. Other functionals' values weren't checked against measurements. Levels in wide-gap oxides and nitrides are probably less sure, since they move with the share of exact exchange. The large cell moved about 95% of r²SCAN's levels and bindings by 0.09 eV or less, though it tends to move a layered host's further. Searching 61 defects again, with three times the random moves, found a lower state in HSE06 for 5 of them, by 0.2 to 0.5 eV, and at 7 of 183 stable charges.", "definitions": "Each charge has the lowest sites, shape and spin that were found for it, so a level may join states on unlike sites. Levels are thermodynamic. Stable charges, structures and unlabelled values are HSE06's. A level at or just beyond an edge is of a localised state, and may lie inside the real gap, above all where HSE06's is too narrow. Another functional's values are for the same charges, from its own valence band, and may lie outside its own gap. They're left out where no such state was obtained in it, or its lowest isn't counted. A state isn't counted if a carrier has over 30% of its weight spread on the far half of the atoms, so shallow, hydrogen-like levels are missing, and such a donor or acceptor shows as charged across the gap. Nor is one in which the host breaks down at an extreme charge, by joining its anions with more holes than the parts bring or by further atoms leaving their sites, though most that have a milder charge's shape do count, as do most pairs with v_O at +2. Such states weren't searched in full. A state's energy is its cell's less the perfect cell's, with its electrons exchanged at the valence band's top and no reservoir for its atoms. Its nearest atoms are in Å from its middle. An atom's moment is the spin in its share of the cell, which can be a neighbour's dangling bond's. A small v is a vacancy.", "notes_with_values_in_HSE06_unless_they_name_another_method": [], "band_gap_eV": {"HSE06": 3.14, "r2SCAN": 2.6}, "stable_charges_in_HSE06": [2, 1, 0, -1, -2], "charge_transition_levels": [{"transition": "(+2/+1)", "above_valence_band_eV": {"HSE06": 1.66, "r2SCAN": 1.21, "r2SCAN_in_the_large_cell": 1.21}, "below_conduction_band_in_HSE06_eV": 1.48}, {"transition": "(+1/0)", "above_valence_band_eV": {"HSE06": 1.75, "r2SCAN": 1.45, "r2SCAN_in_the_large_cell": 1.42}, "below_conduction_band_in_HSE06_eV": 1.39}, {"transition": "(0/-1)", "above_valence_band_eV": {"HSE06": 2.72, "r2SCAN": 2.23, "r2SCAN_in_the_large_cell": 2.26}, "below_conduction_band_in_HSE06_eV": 0.42}, {"transition": "(-1/-2)", "above_valence_band_eV": {"HSE06": 2.74, "r2SCAN": 2.35, "r2SCAN_in_the_large_cell": 2.34}, "below_conduction_band_in_HSE06_eV": 0.4}], "states": [{"method": "HSE06, with r²SCAN's change to the finer mesh in its energy", "charge": 2, "stable_for_fermi_levels_eV": [0.0, 1.66], "net_spin_μB": 0, "structure": "A 4-fold site of C is empty.", "energy_eV": {"HSE06": 252.456}, "of_which_Kumagai_Oba_correction_eV": 0.537, "nearest_atoms": ["Si -1.63 0.94 0.67", "Si 0.00 -1.88 0.67", "Si 1.63 0.94 0.67", "Si 0.00 0.00 -2.08"], "next_state_found": {"method": "HSE06, with r²SCAN's change to the finer mesh in its energy", "higher_by_eV": {"HSE06": 0.05}, "net_spin_μB": 0, "structure": "A 4-fold site of C is empty."}}, {"method": "HSE06, with r²SCAN's change to the finer mesh in its energy", "charge": 1, "stable_for_fermi_levels_eV": [1.66, 1.75], "net_spin_μB": 1, "structure": "A 4-fold site of C is empty. Its largest moments, in μB, are 0.18 on Si, 0.15 on Si, 0.14 on Si and 0.13 on Si.", "energy_eV": {"HSE06": 254.117}, "of_which_Kumagai_Oba_correction_eV": 0.109, "nearest_atoms": ["Si 1.58 0.92 0.55", "Si -1.60 0.84 0.69", "Si -0.07 -1.81 0.70", "Si 0.09 0.05 -1.95"], "next_state_found": {"method": "HSE06, with r²SCAN's change to the finer mesh in its energy", "higher_by_eV": {"HSE06": 0.05}, "net_spin_μB": 1, "structure": "A 4-fold site of C is empty. Its largest moments, in μB, are 0.33 on Si, 0.14 on Si and 0.12 on Si."}}, {"method": "HSE06, with r²SCAN's change to the finer mesh in its energy", "charge": 0, "stable_for_fermi_levels_eV": [1.75, 2.72], "net_spin_μB": 0, "structure": "A 4-fold site of C is empty.", "energy_eV": {"HSE06": 255.866}, "of_which_Kumagai_Oba_correction_eV": 0, "nearest_atoms": ["Si -1.54 -0.89 0.40", "Si -0.19 -0.11 -1.83", "Si 1.55 -0.71 0.72", "Si 0.16 1.70 0.72"], "next_state_found": {"method": "HSE06, with r²SCAN's change to the finer mesh in its energy", "higher_by_eV": {"HSE06": 0.09}, "net_spin_μB": 0, "structure": "A 4-fold site of C is empty."}}, {"method": "HSE06, with r²SCAN's change to the finer mesh in its energy", "charge": -1, "stable_for_fermi_levels_eV": [2.72, 2.74], "net_spin_μB": 1, "structure": "A 4-fold site of C is empty. Of the host's other atoms, these have drawn together: Si–Si from 3.08 to 2.54 Å. Its largest moments, in μB, are 0.24 on Si, 0.22 on Si and 0.10 on Si.", "energy_eV": {"HSE06": 258.584}, "of_which_Kumagai_Oba_correction_eV": 0.217, "nearest_atoms": ["Si 1.32 -0.76 0.37", "Si 0.20 -0.11 -1.81", "Si 0.00 1.73 0.70", "Si -1.50 -0.86 0.70"], "next_state_found": {"method": "HSE06, with r²SCAN's change to the finer mesh in its energy", "higher_by_eV": {"HSE06": 0.06}, "net_spin_μB": 1, "structure": "A 4-fold site of C is empty. Of the host's other atoms, these have drawn together: Si–Si from 3.08 to 2.54 Å. Its largest moments, in μB, are 0.27 on Si and 0.19 on Si."}}, {"method": "HSE06, with r²SCAN's change to the finer mesh in its energy", "charge": -2, "stable_for_fermi_levels_eV": [2.74, 3.14], "net_spin_μB": 0, "structure": "A 4-fold site of C is empty. Of the host's other atoms, these have drawn together: Si–Si from 3.08 to 2.47 Å, Si–Si from 3.08 to 2.47 Å and Si–Si from 3.08 to 2.48 Å.", "energy_eV": {"HSE06": 261.322}, "of_which_Kumagai_Oba_correction_eV": 0.765, "nearest_atoms": ["Si 1.02 -0.58 0.41", "Si 0.14 -0.08 -1.84", "Si -1.41 -0.98 0.70", "Si 0.14 1.72 0.70"], "next_state_found": {"method": "HSE06, with r²SCAN's change to the finer mesh in its energy", "higher_by_eV": {"HSE06": 0.05}, "net_spin_μB": 0, "structure": "A 4-fold site of C is empty. Of the host's other atoms, these have drawn together: Si–Si from 3.08 to 2.45 Å, Si–Si from 3.08 to 2.54 Å and Si–Si from 3.08 to 2.45 Å."}}, {"method": "HSE06, with r²SCAN's change to the finer mesh in its energy", "charge": -3, "stable_for_fermi_levels_eV": null, "net_spin_μB": 1, "structure": "A 4-fold site of C is empty. Its largest moments, in μB, are 0.16 on Si, 0.16 on Si, 0.13 on Si and 0.11 on Si.", "energy_eV": {"HSE06": 265.4}, "of_which_Kumagai_Oba_correction_eV": 1.617}], "search": {"charges_tried": [-4, -3, -2, -1, 0, 1, 2, 3, 4], "r2SCAN_relaxations_in_the_small_cell": 447, "r2SCAN_relaxations_in_the_main_cell": 87, "HSE06_relaxations": 19}, "host_crystal": {"lattice": "relaxed in r²SCAN", "primitive_cell_Å": ["3.0775 0.0000 0.0000", "-1.5388 2.6652 0.0000", "0.0000 0.0000 10.0765"], "atoms_Å": ["Si 0.0000 0.0000 10.0762", "Si 0.0000 0.0000 5.0380", "Si 0.0000 1.7768 2.5194", "Si 1.5388 0.8884 7.5577", "C 0.0000 0.0000 1.8885", "C 0.0000 0.0000 6.9268", "C 0.0000 1.7768 4.4143", "C 1.5388 0.8884 9.4526"], "static_permittivity_in_r2SCAN_xx_yy_zz": [9.7, 9.7, 10.4], "supercells": {"small": {"atoms": 96, "nearest_image_Å": 10.7}, "main": {"atoms": 160, "nearest_image_Å": 12.3, "matrix": [[0, 4, 0], [2, -1, -1], [-5, -2, 0]], "k_point": [0.188, 0.145, 0.25]}, "large": {"atoms": 320, "nearest_image_Å": 15.9}}}, "run_times": ["search of many r²SCAN relaxations, four at a time, in the small cell, 9 runs (95 atoms): 383 to 952 s each on 16 vCPUs (AMD EPYC).", "r²SCAN relaxation, in the main cell, 88 runs: 28 to 278 s each on 8 vCPUs (AMD EPYC).", "HSE06 band edges, in the primitive cell (8 atoms): 8 s on 32 vCPUs (AMD EPYC).", "r²SCAN band edges, in the primitive cell, 2 runs (8 atoms): 6 to 10 s each on 32 vCPUs (AMD EPYC).", "HSE06 relaxation, in the main cell, 20 runs: 5 to 16 s each on one H100.", "r²SCAN single point, in the main cell on 2×2×2 k-points, 33 runs: 23 to 86 s each on 16 vCPUs (AMD EPYC).", "r²SCAN single point, in the main cell, 13 runs: 16 to 49 s each on 8 vCPUs (AMD EPYC).", "r²SCAN relaxation, in the large cell: 31 s on 32 vCPUs (AMD EPYC).", "r²SCAN relaxation, in the large cell, 5 runs: 4 to 7 s each on one H100."]}